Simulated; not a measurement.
{"material": "amorphous Nb₂O₅", "defect": "interstitial O", "method": "These results are calculated by density functional theory, in the hybrid HSE06 unless a key names another functional. The film is modelled by 6 periodic cells, with no surface, which were chosen from 8 for a low energy and a wide gap. First the learned potential PET-MAD-S 1.6 quenched them from the melt at about 60 K/ps, with springs to keep hot anions from pairing. r²SCAN then aged each by keeping whichever of over 100 local disturbances lowered it, and r²SCAN+rVV10 relaxed it to zero stress. Plain r²SCAN then relaxed its atoms once more. Each site is a random hollow of a cell. The film only relaxes about the defect, and isn't melted or annealed with it. The search can move the defect by a bond or more, and to another place at each charge. Our plane-wave PAW DFT code relaxed each charge at fixed volume and spin, first in r²SCAN (500 eV) from distorted starts and from the neighbouring charges' structures, and then in HSE06 (450 eV) from the best of those, at Γ. Spin–orbit coupling and zero-point motion are left out. Charged cells have Kumagai and Oba's correction, and vertical levels that of Gake et al., both in our own code, with the film's dielectric constants from perturbation theory in r²SCAN, at Γ in one to three of its cells.", "known_error": "In our tests, mostly on vacancies, H and main-group guests in oxides and nitrides, a site's thermodynamic level in HSE06 moved by 0.05 eV in VASP at the same structures (root mean square), by 0.2 in a cell four times as large, and by 0.2 with 60% more starts, which moved a mean of six sites by 0.1. Most hardly moved, and a few by 1 eV or more. Those starts moved HSE06's vertical levels by 0.4 eV, and formation energies in both HSE06 and r²SCAN by 0.2, apart from two sites in Si₃N₄. Where we compared them, HSE06's gaps of such cells lay from about 1.5 eV under measured ones (SiO₂ and AlN) to about 1 over (Nb₂O₅), so whether a level near an edge is in a real film's gap isn't settled.", "check_against_measurements": "In HSE06, eleven vertical levels in amorphous oxides were 0.9 eV from measured absorption, photoemission and detrapping energies (root mean square), which misses our bar of 0.6, though an absorption also has the attraction that these leave out. The error in a change was 1.2 eV, against 2.1 for predicting none. HSE06's thermodynamic levels in two silicate glasses failed against redox potentials in melts: under 80% of pairs were in order, and changes were worse than predicting none. A melt compensates each charge and these cells don't, and the errors follow the defect's charge, by about 1 eV for each unit.", "warnings": ["Some of these results are doubtful; see the notes after them."], "definitions": "A level is the Fermi level at which two relaxed charges are equal in energy, whatever barrier lies between them. A vertical level keeps the atoms of its first charge, and has no attraction between electron and hole. Each method's edges are its own highest filled and lowest empty levels of the same cell with nothing added. They can be tail states, and they and the film's own traps can lie on the miscoordinated atoms that a fast quench leaves. U is the level at which a charge gains an electron less that at which it loses one. It is given only at sites where every carrier is on or beside the defect, so its mean needn't be the difference of the mean levels. A carrier counts as spread if under about half of it lies in a sphere of 15 atoms' volume. So small a cell can't hold a shallow, hydrogen-like state. A state with no unpaired electron is spin-restricted. Each method has its own state of each charge, which is the lowest that it found, except that one with a spread carrier has to be 0.7 eV lower to count, and one with a carrier trapped elsewhere 0.5 eV. Charges that weren't tried can be lower, as the film itself can trap further carriers. A bond is any contact within 0.45 Å of the covalent radii's sum that no third atom bridges at over 80°. Formation energies have the Fermi level at the method's own valence edge, and exchange atoms with O₂ molecules. They leave out what the glass itself gained, where undoing the defect shows a gain. An atom's spin or share is that in its Voronoi cell.", "charges_tried": ["+1", "0", "−1", "−2"], "site": "3 of 6", "place_angstrom": [0.95, 4.94, 7.5], "the_host_cells_atoms_by_number_of_bonds_in_r2scan": {"Nb": {"5": 15, "6": 15}, "O": {"1": 1, "2": 58, "3": 16}}, "structure_before_relaxing_made_from_the_r2scan_host": {"lattice_angstrom": [[11.75, 0.633, -0.668], [0.645, 11.845, -0.125], [-0.666, -0.126, 11.288]], "positions_angstrom": {"Nb1": [1.03, 0.92, 2.02], "Nb2": [6.25, 6.37, 5.54], "Nb3": [9.47, 6.59, 7.51], "Nb4": [0.09, 5.66, 10.86], "Nb5": [8.67, 11.7, 2.58], "Nb6": [3.38, 1.25, 7.48], "Nb7": [7.67, 9.99, 5.07], "Nb8": [6.0, 10.78, 8.37], "Nb9": [1.45, 8.86, 9.73], "Nb10": [4.15, 7.57, 7.63], "Nb11": [0.58, 3.43, 3.97], "Nb12": [4.41, 10.89, 3.3], "Nb13": [10.33, 3.9, 0.17], "Nb14": [7.87, 1.0, 9.8], "Nb15": [3.02, 8.23, 1.45], "Nb16": [5.35, 5.57, 0.38], "Nb17": [8.55, 8.78, 1.17], "Nb18": [7.04, 7.08, 9.2], "Nb19": [11.42, 10.81, 0.43], "Nb20": [7.35, 1.25, 6.17], "Nb21": [3.65, 2.7, 1.83], "Nb22": [4.13, 3.24, 5.2], "Nb23": [2.99, 4.23, 8.83], "Nb24": [11.64, 7.61, 2.38], "Nb25": [9.48, 4.25, 5.51], "Nb26": [8.15, 5.89, 2.36], "Nb27": [5.71, 0.15, 0.56], "Nb28": [2.42, 10.56, 6.39], "Nb29": [11.21, 9.23, 5.81], "Nb30": [0.96, 0.78, 9.57], "O31": [3.59, 1.39, 5.61], "O32": [8.13, 5.75, 6.13], "O33": [9.82, 11.8, 10.52], "O34": [11.18, 2.21, 0.68], "O35": [1.4, 8.02, 2.43], "O36": [2.39, 2.18, 9.06], "O37": [2.99, 0.69, 2.69], "O38": [10.12, 4.75, 7.2], "O39": [0.55, 10.19, 6.32], "O40": [8.37, 9.8, 3.23], "O41": [4.38, 6.92, 1.26], "O42": [5.96, 10.76, 4.26], "O43": [0.61, 1.54, 3.81], "O44": [8.98, 5.08, 0.81], "O45": [5.41, 10.92, 1.61], "O46": [3.13, 9.54, 0.25], "O47": [1.53, 0.48, 7.44], "O48": [7.92, 1.45, 7.94], "O49": [4.5, 1.59, 0.55], "O50": [10.93, 4.51, 10.37], "O51": [11.27, 4.06, 4.86], "O52": [7.1, 8.36, 5.47], "O53": [9.52, 9.92, 5.86], "O54": [7.16, 11.25, 6.5], "O55": [5.01, 0.95, 8.31], "O56": [6.58, 4.9, 1.52], "O57": [6.75, 6.25, 3.79], "O58": [10.7, 7.01, 9.0], "O59": [3.63, 3.28, 7.21], "O60": [3.09, 8.11, 9.21], "O61": [2.89, 8.8, 6.75], "O62": [5.62, 6.55, 10.44], "O63": [-0.64, 1.27, 9.3], "O64": [8.01, 10.63, 0.9], "O65": [1.81, 2.95, 2.11], "O66": [8.24, 7.96, 7.9], "O67": [11.47, 8.71, 4.04], "O68": [10.56, 7.38, 6.26], "O69": [1.22, 10.91, 1.94], "O70": [9.6, 7.29, 2.31], "O71": [5.97, 2.27, 5.8], "O72": [6.38, 1.14, 10.79], "O73": [8.73, 2.6, 5.62], "O74": [1.8, 1.0, 0.18], "O75": [5.57, 8.88, 8.31], "O76": [5.22, 10.97, 10.11], "O77": [4.25, 11.04, 7.22], "O78": [11.06, 4.28, 2.01], "O79": [1.36, 7.1, 11.11], "O80": [8.55, 2.7, 10.36], "O81": [10.53, 9.32, 1.21], "O82": [6.77, 1.03, 2.1], "O83": [4.68, 2.9, 3.36], "O84": [1.67, 10.66, 9.24], "O85": [4.66, 7.4, 5.75], "O86": [0.39, 8.4, 8.26], "O87": [2.94, 10.87, 4.67], "O88": [5.23, 4.76, 5.5], "O89": [3.89, 9.15, 2.89], "O90": [11.77, 6.78, 0.6], "O91": [7.25, 7.58, 1.66], "O92": [7.82, 8.21, 10.68], "O93": [10.33, 11.96, 1.94], "O94": [0.59, 5.56, 3.88], "O95": [3.26, 5.87, 7.88], "O96": [4.34, 4.32, 10.01], "O97": [5.9, 6.48, 7.7], "O98": [8.22, 5.74, 9.12], "O99": [8.58, 12.06, 4.48], "O100": [3.9, 4.32, 1.0], "O101": [2.45, 3.8, 4.68], "O102": [8.96, 4.92, 3.73], "O103": [1.45, 4.71, 9.76], "O104": [7.69, 11.03, 9.02], "O105": [-0.15, 9.23, 11.01], "O106": [0.95, 4.94, 7.5]}}, "gap_in_hse06_ev": 4.45, "gap_in_r2scan_ev": 3.34, "levels": [{"charges": "+1/0", "above_valence_edge_in_hse06_ev": 1.82, "below_conduction_edge_in_hse06_ev": 2.63, "above_valence_edge_in_r2scan_ev": 0.94}, {"charges": "0/−1", "above_valence_edge_in_hse06_ev": 2.64, "below_conduction_edge_in_hse06_ev": 1.81, "above_valence_edge_in_r2scan_ev": 1.64}, {"charges": "−1/−2", "above_valence_edge_in_hse06_ev": 1.52, "below_conduction_edge_in_hse06_ev": 2.93, "above_valence_edge_in_r2scan_ev": 0.78}, {"charges": "0/−2", "above_valence_edge_in_hse06_ev": 2.08, "below_conduction_edge_in_hse06_ev": 2.37, "above_valence_edge_in_r2scan_ev": 1.21}], "vertical_levels": [{"from_charge": "+1", "to_charge": "0", "above_valence_edge_in_hse06_ev": 3.67, "below_conduction_edge_in_hse06_ev": 0.78}, {"from_charge": "0", "to_charge": "+1", "above_valence_edge_in_hse06_ev": 0.09, "below_conduction_edge_in_hse06_ev": 4.36}, {"from_charge": "−1", "to_charge": "−2", "above_valence_edge_in_hse06_ev": 3.63, "below_conduction_edge_in_hse06_ev": 0.82}], "u_by_charge_in_hse06_ev": {"0": 0.82, "−1": -1.12}, "states_in_hse06": [{"charge": "+1", "unpaired_electrons": 1, "carriers": "on or beside the defect", "lowest_of_the_charges_tried_at_fermi_levels": "below 1.82 eV", "formation_energy_in_hse06_ev": -0.8, "formation_energy_in_r2scan_ev": -0.08, "correction_included_in_hse06_ev": 0.11, "bonds_of_the_added_O": "O at 1.30, Nb at 2.19 Å", "O_atoms_that_moved_over_1.2_angstrom_and_may_have_moved_the_defect": 1, "new_bonds_between_anions": ["O95–O106 at 1.30 Å"], "atoms_with_most_spin": [{"atom": "O106", "spin": 0.57}, {"atom": "O95", "spin": 0.42, "from_the_added_atom_angstrom": 1.3, "bonds": "O at 1.30, Nb at 2.16, Nb at 2.32 Å"}], "unpaired_electrons_tried_in_either_method": [1, 3], "starts": {"HSE06": 2, "r²SCAN": 18}, "largest_force_ev_per_angstrom": 0.038, "relaxed_positions_of_atoms_that_moved_over_0.15_angstrom": {"Nb8": [6.05, 10.99, 8.36], "Nb10": [4.29, 7.85, 7.6], "Nb18": [7.08, 6.91, 9.29], "Nb23": [2.81, 4.0, 8.95], "O60": [3.07, 7.97, 9.11], "O63": [-0.7, 1.07, 9.34], "O75": [5.54, 9.11, 8.15], "O97": [5.82, 6.57, 7.81], "O100": [3.97, 4.21, 1.09], "O103": [1.45, 4.63, 9.98], "O106": [2.05, 5.47, 7.51]}}, {"charge": "0", "unpaired_electrons": 0, "carriers": "on or beside the defect", "lowest_of_the_charges_tried_at_fermi_levels": "above 1.82 eV and below 2.08 eV", "formation_energy_in_hse06_ev": 1.02, "formation_energy_in_r2scan_ev": 0.86, "bonds_of_the_added_O": "O at 1.43, Nb at 1.95 Å", "O_atoms_that_moved_over_1.2_angstrom_and_may_have_moved_the_defect": 1, "new_bonds_between_anions": ["O95–O106 at 1.43 Å"], "unpaired_electrons_tried_in_either_method": [0, 2], "starts": {"HSE06": 3, "r²SCAN": 20}, "largest_force_ev_per_angstrom": 0.029, "relaxed_positions_of_atoms_that_moved_over_0.15_angstrom": {"Nb10": [4.23, 7.73, 7.62], "Nb23": [2.81, 4.15, 8.91], "O50": [10.75, 4.53, 10.36], "O83": [4.66, 2.82, 3.5], "O95": [3.45, 5.8, 7.76], "O96": [4.21, 4.39, 10.05], "O100": [4.05, 4.25, 1.16], "O103": [1.45, 4.45, 10.2], "O106": [2.04, 5.66, 7.95]}}, {"charge": "−1", "unpaired_electrons": 1, "carriers": "on or beside the defect", "formation_energy_in_hse06_ev": 3.65, "formation_energy_in_r2scan_ev": 2.51, "correction_included_in_hse06_ev": 0.0, "bonds_of_the_added_O": "Nb at 1.89, Nb at 2.26 Å", "O_atoms_that_moved_over_1.2_angstrom_and_may_have_moved_the_defect": 1, "atoms_with_most_spin": [{"atom": "O103", "spin": 0.51, "from_the_added_atom_angstrom": 2.0, "bonds": "Nb at 1.96, Nb at 2.09 Å"}, {"atom": "O106", "spin": 0.51}], "other_minima": [{"uncorrected_energy_over_this_in_hse06_ev": 0.3, "unpaired_electrons": 1, "carriers": "some trapped elsewhere in the film"}, {"uncorrected_energy_over_this_in_hse06_ev": 1.54, "unpaired_electrons": 1, "carriers": "some trapped elsewhere in the film"}], "unpaired_electrons_tried_in_either_method": [1], "starts": {"HSE06": 3, "r²SCAN": 24}, "largest_force_ev_per_angstrom": 0.017, "relaxed_positions_of_atoms_that_moved_over_0.15_angstrom": {"Nb21": [3.74, 2.65, 1.95], "Nb23": [2.8, 4.26, 8.89], "O41": [4.31, 6.88, 1.11], "O50": [10.79, 4.53, 10.3], "O83": [4.66, 2.75, 3.55], "O90": [11.92, 6.71, 0.56], "O100": [4.17, 4.24, 1.27], "O103": [1.74, 4.38, 10.69], "O106": [1.02, 4.89, 8.85]}}, {"charge": "−2", "unpaired_electrons": 0, "lowest_of_the_charges_tried_at_fermi_levels": "above 2.08 eV", "formation_energy_in_hse06_ev": 5.17, "formation_energy_in_r2scan_ev": 3.29, "correction_included_in_hse06_ev": 0.1, "bonds_of_the_added_O": "Nb at 1.69 Å", "other_minima": [{"uncorrected_energy_over_this_in_hse06_ev": 0.09, "unpaired_electrons": 0}], "unpaired_electrons_tried_in_either_method": [0, 2], "starts": {"HSE06": 3, "r²SCAN": 15}, "largest_force_ev_per_angstrom": 0.016, "relaxed_positions_of_atoms_that_moved_over_0.15_angstrom": {"Nb16": [5.34, 5.52, 0.18], "Nb21": [3.75, 2.68, 1.98], "Nb23": [2.53, 4.25, 8.66], "O33": [9.7, 11.86, 10.61], "O38": [10.0, 4.71, 7.11], "O41": [4.2, 6.88, 0.94], "O51": [11.15, 4.02, 4.77], "O56": [6.7, 4.96, 1.37], "O58": [10.75, 6.87, 8.89], "O79": [1.17, 7.26, 11.02], "O83": [4.69, 2.69, 3.57], "O100": [4.16, 4.29, 1.36], "O103": [1.61, 4.68, 10.34], "O105": [-0.2, 9.42, 10.98], "O106": [1.16, 4.41, 7.67]}}], "notes_on_the_results": {"warnings": ["A later check found that this learned potential's quench tends to leave Nb₂O₅ too open. We haven't tested how that affects the defects."]}}